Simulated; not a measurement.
{"formula": "SrCN2", "space_group": "R-3m", "property": "self-trapping of a carrier as a small polaron", "of": {"carrier": "electron"}, "method": {"name": "r²SCAN supercell at one k-point, searched from several distortions in PBEsol, with the carrier's self-interaction avoided by taking its energy from an orbital of the distorted, neutral cell and its forces from a run with a twentieth of it", "program": "VASP 6.6.1, with our DFT code for the permittivities", "known_error": "In 34 cases in oxides and halides, of which only three were free holes, it agreed with measurement on whether a carrier traps itself."}, "notes": ["A starting distortion around a single atom was calculated for Sr and C, and for no other element.", "The remaining notes are on the crystal's structure and ground state.", "The gap in r²SCAN is typically 20 to 30% too narrow, by our tests."], "caution": "Some of these results are doubtful; see the notes after them.", "structure": {"cell": {"a": 3.973, "c": 15.095}, "sites": [["Sr", "3a", 0, 0, 0], ["C", "3b", 0, 0, 0.5], ["N", "6c", 0, 0, 0.4185]], "relaxed_in": "r²SCAN", "starting_structure": "a measured one from the Crystallography Open Database"}, "values": {"trapping_energy_eV": 0.0}, "ground_state": {"method": "r²SCAN", "program": "our DFT code", "energy_above_hull_meV_per_atom": 0, "magnetic_order": "none"}, "notes_on_the_results": {"notes": ["The supercell has 48 atoms, and its images lie 9.7 Å apart. In that cell, at one mean-value k-point, away from Γ, VASP relaxed three starting distortions with PBEsol, in which none bound the electron, and then the likeliest of them with r²SCAN. In r²SCAN, at that k-point, the undistorted cell's lowest empty orbital is 51% on N, 43% on Sr and 6% on C, counting only what lies within spheres about the atoms, which would miss much of it if it is s-like.", "No self-trapped electron was found. From the likeliest starting structure it spread too far to count as localised in both functionals, even when the forces that it exerts on the atoms were artificially increased. So the trapping energy is given as 0. A large polaron, wider than the cell, isn't ruled out.", "Another form of this crystal is 1 meV per atom lower, so this one may be unstable to a distortion that this supercell can't hold."]}, "run_times": {"this_property": ["Our DFT code, r²SCAN single point (4 atoms, 196 k-points): 4 s on 4 vCPUs (AMD EPYC).", "Our DFT code, r²SCAN DFPT Γ-point phonons, permittivity and Born charges with their ground state (4 atoms, 196 k-points, further k-points of its own for the field's response): 16 s on 4 vCPUs (AMD EPYC)."]}}